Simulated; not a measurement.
{"formula": "Zn3Ga", "space_group": "P2_1/m", "property": "relaxed structure and formation energy", "method": {"name": "r²SCAN", "program": "dft", "known_error": "On alloys and other crystals with few anions or none in our tests, it missed measured formation enthalpies by 0.05 eV per atom and volumes by 1.5% on average. Its competing phases and elements may have used any of our builds. Put on one zero, their energies agreed within 0.13 meV per atom in nine of ten, but about one magnetic run in fifty ended in another state."}, "notes": ["A learned potential took the relaxation's first steps, and DFT finished it. No distortion of lower symmetry was looked for, except any that an order of spins or orbitals brings, so the crystal may be unstable against one.", "The hull is built from a list of measured and predicted phases of these elements, in the same method. Most of those were relaxed by a learned potential and then loosely by DFT, which in a few left the potential's cell as it was.", "The states at the Fermi level are averaged over about 0.1 eV.", "A label such as Zn1 counts that element's sites, in the structure's order.", "The formation energy is relative to hcp Zn and α-Ga."], "values": {"formation_energy_eV_per_atom": 0.053, "energy_above_hull_meV_per_atom": 53, "cohesive_energy_eV_per_atom": 1.76, "band_gap_eV": 0.0, "states_at_fermi_level_per_eV_per_atom": 0.24, "unenhanced_sommerfeld_coefficient_mJ_per_K2_per_mol_of_atoms": 0.57, "density_g_per_cm3": 7.07, "volume_Å3_per_atom": 15.6, "magnetic_order": "none", "dimensions_of_bonding": 3, "is_polar": false, "nearest_neighbours_Å": {"Zn–Ga": 2.49, "Zn–Zn": 2.49}, "neighbours": {"Zn1": "4 Ga (1 at 2.49, 1 at 2.50 and 2 at 2.92 Å) and 7 Zn at 2.77 to 3.15 Å", "Zn2": "9 Zn (8 at 2.49 to 2.78 and 1 at 3.15 Å) and 2 Ga at 2.80 Å", "Zn3": "8 Zn at 2.49 to 2.77 Å and 3 Ga (2 at 2.79 and 1 at 3.20 Å)", "Ga": "9 Zn at 2.49 to 3.20 Å and 2 Ga at 2.90 Å"}, "lowest_mixture_of_other_formulas": [{"formula": "Zn", "share_of_atoms": 0.75}, {"formula": "Ga", "share_of_atoms": 0.25}], "energy_above_that_mixture_meV_per_atom": 53}, "structure": {"cell": {"a": 4.992, "b": 3.757, "c": 6.654, "beta": 90.07}, "sites": [["Zn", "2e", 0.1237, 0.25, 0.1412], ["Zn", "2e", 0.1247, 0.25, 0.6147], ["Zn", "2e", 0.6258, 0.25, 0.6168], ["Ga", "2e", 0.6252, 0.25, 0.1365]], "relaxed_in": "r²SCAN", "before_relaxation": {"source": "a calculated one from the Open Quantum Materials Database", "space_group": "P2_1/m", "cell": {"a": 5.286, "b": 3.999, "c": 5.956, "beta": 92.65}, "sites": [["Zn", "2e", 0.118, 0.25, 0.1306], ["Zn", "2e", 0.1253, 0.25, 0.6191], ["Zn", "2e", 0.6294, 0.25, 0.6218], ["Ga", "2e", 0.622, 0.25, 0.1333]]}}, "notes_on_the_results": {"notes": ["Another structure of this formula, one from Alexandria in space group I4/mmm, lies 13 meV per atom above the crystal.", "No lower state came from starting with parallel spins."]}, "run_times": {"relaxation_and_ground_state": ["The learned potential PET-MAD, first guess at the structure, which DFT may not use (8 atoms): 8 s on 4 vCPUs (AMD EPYC).", "r²SCAN single point, 4 runs (8 atoms): from 9 s (72 k-points, spin-polarised) to 23 s (240 k-points, spin-polarised, light settings) on 4 vCPUs (Intel Xeon), summing to 66 s.", "r²SCAN single point (8 atoms, 700 k-points): 8 s on 16 vCPUs (Intel Xeon).", "r²SCAN relaxation, 2 runs (8 atoms): 12 s (288 k-points, 7 steps) and 18 s (700 k-points, 9 steps) on 16 vCPUs (Intel Xeon).", "r²SCAN single point with band energies (8 atoms, 336 k-points, bands at 484 k-points): 5 s on 16 vCPUs (AMD EPYC).", "Together these used 16 vCPU-minutes."]}}